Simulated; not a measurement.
{"formula": "K2PbCu(NO2)6", "space_group": "Fmmm", "property": "altermagnetism and spin splitting", "method": {"name": "r²SCAN+U (U = 3 eV on Cu)", "program": "dft", "known_error": "Its classing of a given order agreed with a second analysis for all 137 antiferromagnets in our tests, so it is as sure as the calculated order and structure."}, "notes": ["In the calculated order, spins are opposed in half of the Cu–Cu pairs at 7.42 Å and in half at 7.60 Å. The real crystal's pattern can be another.", "The values leave out spin–orbit coupling.", "The remaining notes are on the crystal's structure and ground state.", "In our tests on ten oxides and oxychlorides of divalent Cu, the gap in r²SCAN with a U missed measured ones by 0.4 eV on average, and was from 1.0 too narrow to 0.4 too wide.", "r²SCAN+U can choose the wrong magnetic order, or give one to a crystal that really has none.", "Where Cu is beyond divalent, the gap and the moments can be false: r²SCAN with a U gave both to LaCuO₃, whose films are paramagnetic metals (Wang et al., arXiv:2504.07369, 2025).", "With a U, an order of the d orbitals can distort a crystal far more than it really does."], "structure": {"cell": {"a": 10.472, "b": 10.504, "c": 10.992}, "sites": [["K", "8f", 0.25, 0.25, 0.25], ["Pb", "4a", 0, 0, 0], ["Cu", "4b", 0, 0, 0.5], ["N", "8g", 0.305, 0, 0], ["N", "8h", 0, 0.3047, 0], ["N", "8i", 0, 0, 0.2898], ["O", "16m", 0, 0.1014, 0.2302], ["O", "16n", 0.2446, 0, 0.0971], ["O", "16o", 0.1019, 0.2443, 0]], "relaxed_in": "r²SCAN+U (U = 3 eV on Cu)", "starting_structure": "a measured one from the Crystallography Open Database"}, "values": {"is_altermagnet": false, "largest_spin_moment_within_a_sphere_μB": 0.55}, "ground_state": {"method": "r²SCAN+U", "program": "dft", "energy_above_hull_meV_per_atom": 136, "magnetic_order": "antiferromagnetic"}, "notes_on_the_results": {"notes": ["It isn't an altermagnet, since a translation takes one spin's atoms to the other's, which makes the two spins' bands the same at every k-point. None of the orders that were searched is one.", "The remaining notes are on the crystal's structure and ground state.", "The crystal's relaxation began in space group Fm-3 with 22 atoms in the primitive cell, and didn't keep that symmetry."]}}